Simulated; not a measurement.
{"formula": "BiSBr", "space_group": "Pnma", "property": "relaxed structure and ground state", "method": {"name": "vdW-DF3-opt2", "program": "VASP 6.6.1", "in_general": "The crystal is relaxed with density functional theory in VASP, a plane-wave PAW code, using vdW-DF3-opt2, a nonlocal van der Waals functional, with spin. DFT starts from a learned potential's guess (PET-MAD or PET-OMat) where that lies near the starting structure, and from the starting structure too where the guess goes far. A few collinear magnetic orders are tried wherever a moment survives, and the relaxation keeps the starting symmetry unless such an order lowers it. All this is at 0 K, for perfectly ordered crystals, without zero-point energy, spin–orbit coupling or a Hubbard U. VASP gives the energies, forces and stresses, and our own optimiser moves the atoms and the cell, with the stress corrected for the finite cutoff.", "caveats": ["Spin–orbit coupling, which is left out, may narrow this gap. In our tests on 266 insulators with bismuth, pooled over methods from PBE and r²SCAN to hybrids and G₀W₀, it took 0.45 eV off the gap in the median, and up to 1.7."]}, "structure": {"cell": {"a": 8.185, "b": 4.063, "c": 9.781}, "sites": [["Bi", "4c", 0.1415, 0.25, 0.1319], ["S", "4c", 0.3328, 0.25, 0.4457], ["Br", "4c", 0.0105, 0.25, 0.672]], "relaxed_in": "vdW-DF3-opt2", "starting_structure": "a calculated one from the Materials Project", "before_relaxation": {"space_group": "Pnma", "cell": {"a": 8.39, "b": 4.085, "c": 10.011}, "sites": [["Bi", "4c", 0.128, 0.25, 0.1326], ["S", "4c", 0.3347, 0.25, 0.4524], ["Br", "4c", 0.0126, 0.25, 0.6789]]}}, "values": {"volume_Å3_per_atom": 27.11, "density_g_per_cm3": 6.55, "formation_energy_eV_per_atom": -0.592, "band_gap_eV": 1.84, "least_direct_gap_eV": 1.89, "magnetic_order": "none"}, "notes_on_the_results": {"notes": ["Relaxed BiSBr: space group Pnma, 12 atoms in the primitive cell, 27.11 Å³ per atom, 6.55 g/cm³", "Neighbours: Bi has 3 S (1 at 2.64 and 2 at 2.74 Å) and 4 Br (2 at 3.06 and 2 at 3.52 Å) [1 more S at 3.45 Å]. S has 3 Bi (1 at 2.64 and 2 at 2.74 Å). Br has 4 Bi (2 at 3.06 and 2 at 3.52 Å, the nearest two 83° apart).", "The strongest bonds, judged by their lengths, form chains, and the shortest contact between those is S–Br at 3.44 Å.", "Formation energy: −0.592 eV per atom, from rhombohedral Bi (space group R-3m), orthorhombic S₈ (space group Fddd) and solid Br₂ (space group Cmce).", "Magnetism: no moments survive from a start with parallel spins.", "Band gap (vdW-DF3-opt2): 1.84 eV, indirect, from a point near k = (0, 0.19, 0) to a point near k = (0.25, 0, 0.33). The least direct gap is 1.89 eV, at a point near k = (0.25, 0, 0.33). Spin–orbit coupling, which is left out, may narrow this gap. In our tests on 266 insulators with bismuth, pooled over methods from PBE and r²SCAN to hybrids and G₀W₀, it took 0.45 eV off the gap in the median, and up to 1.7. Here k is in the reciprocal axes of the conventional cell."]}, "run_times": {"this_calculation": ["VASP, vdW-DF3-opt2 single point (12 atoms, 16 k-points, spin-polarised, light settings): 45 s on 16 vCPUs (AMD EPYC).", "The learned potential PET-OMat, finite-difference Hessian to precondition DFT's relaxation, 2 runs (12 atoms): 12 to 13 s each on 4 vCPUs (AMD EPYC).", "VASP, vdW-DF3-opt2 relaxation, 2 runs (12 atoms): 3.5 min (16 k-points, 7 steps) and 4.7 min (72 k-points, 3 steps) on 16 vCPUs (AMD EPYC).", "VASP, vdW-DF3-opt2 single point with band energies (12 atoms, 36 k-points, bands at 109 k-points): 3.6 min on 16 vCPUs (Intel Xeon).", "Together these used 3.4 vCPU-hours."]}}